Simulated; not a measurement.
{"property": "adsorption energy", "adsorbate": "AlMe3", "adsorbate_name": "trimethylaluminium", "adsorbate_formula": "C3H9Al", "surface": "bare Rh(111)", "series": ["Adsorption of the methylaluminium chlorides on bare Rh(111), changing the number of Cl", "Adsorption of compounds of Al on bare Rh(111), changing the ligands", "Adsorption of the compounds MMe3 on bare Rh(111), changing the central atom M", "Adsorption of AlMe3 on the close-packed faces of bare metals, changing the metal"], "definition": "The energy of the slab with one adsorbate, less those of the relaxed clean slab and the free adsorbate, so that a negative one means binding. It has no zero-point, thermal or spin–orbit term.", "method": "Plane-wave PAW DFT, with a dipole correction and Gaussian smearing of 0.2 eV, extrapolated to none. r²SCAN+rVV10 relaxed the slabs at a cutoff of 570 eV with a shifted 2×2 mesh, and their energies are single points with a Γ-centred 3×3 mesh. rev-vdW-DF2 and vdW-DF2 each relaxed the lowest structure and its references again, with no search of its own (so a looser form may be lower in it) and with the slab scaled to its own lattice, at 510 eV (570 for vdW-DF2). The free adsorbate is in a box, at Γ with 0.01 eV of smearing, relaxed from a conformer that the learned potential OrbMol chose. The DFT code's cutoffs are the middle of a smooth edge, and its single points have its search for lower electronic states. The slab's runs have no spin, though r²SCAN+rVV10 would lower the clean one's free energy at this smearing by 0.10 eV by making it magnetic, which is probably an artefact.", "slab": "The slab was cut from the bulk crystal, with 4 atomic layers. The lowest 2 are held at the bulk's places. Its cell has 64 Rh, and one adsorbate on one side, which is 1.01 per nm².", "search": "The learned potential PET-MAD with D3 and another learned potential proposed poses from 240 starts and 48 further moves. DFT took a few steps in 6 trials, and went on to relax 3. The search was for the whole molecule, and didn't look for its reactions, whose products may lie much lower. Starts were put in contact, so a barrier may lie between the gas and a structure here.", "known_errors": "Against 16 measured energies of NH₃ and small organic molecules on Cu, Ag, Au and Pt, r²SCAN+rVV10 failed our check. It missed them by 0.22 eV on average (31% of their mean), always binding too strongly, and changes between like cases by 0.22 eV (42%). The other methods' errors in the energies were 11% in rev-vdW-DF2, 34% in vdW-DF2 and 55% in RPBE (4 cases). None of those adsorbates had Al. Against the RPA on its own structures, on Cu, Ru, Mo and TiN, r²SCAN+rVV10 bound molecules more strongly by 0.42 eV on average (44%, in 38 cases), and atoms and radicals by 0.45 eV (12%, in 17). rev-vdW-DF2 did so by 21% and 13%. In 70 random cases, two searches that were at least as thorough as this one differed by over 0.05 eV in five (by up to 1.2 eV, or about 50%), and in a sixth only one of them found a minimum with the molecule whole. So a lower structure is missed in a few per cent or more. In 25 cases, 1.3 to 2 times the area moved the energy by 0.02 eV on average (1%), and 0.19 at most. On ten metallic faces two more held layers moved CO's and O's energies by 0.06 eV on average (2%), and by 0.13 at most.", "notes": ["The energies count from a single molecule, but its vapour can be largely dimers or larger clusters, from which it would bind less strongly."], "adsorption_energy_eV": {"r²SCAN+rVV10": -2.62, "rev-vdW-DF2": -2.23, "vdW-DF2": null}, "why_null": {"vdW-DF2": "It didn't keep this form in that functional. It is split into CH3Al (bonded to the surface's Rh) and 2 × CH3 (bonded to the surface's Rh). Within the adsorbate 2 Al–C bonds opened."}, "agreement": "The 2 functionals agree on the sign. They span 0.39 eV, or 15% of r²SCAN+rVV10's value.", "the_same_from_half_of_Al2Me6_eV": {"r²SCAN+rVV10": -2.06, "rev-vdW-DF2": -1.79, "vdW-DF2": null}, "log10_of_the_desorption_rate_per_s": {"about": "Only an estimate, which takes the binding energy for the barrier. Its prefactor of 1e16 per second is assumed, and could be off by two or three powers of ten. Each 0.1 eV of error in the energy is about another, and r²SCAN+rVV10 mostly binds too strongly, so the true rate is probably higher, and may lie outside the range. A reaction may come first.", "150 °C": {"r²SCAN+rVV10": -15, "range_over_the_functionals": [-15, -11]}, "300 °C": {"r²SCAN+rVV10": -7, "range_over_the_functionals": [-7, -4]}}, "in_r²SCAN+rVV10": {"geometry": {"about": "A bond here is a distance within 0.4 Å of the sum of two covalent radii, or 0.3 Å with H.", "binding": "Its Al is bonded to 3 Rh of the surface; 2 of its C are each bonded to 1 Rh of the surface.", "bonds_to_the_surface": {"adsorbate Al (which had bonds to 3 C) to surface Rh": {"ang": [2.46, 2.47, 2.47], "bond_index_ICOBI": [0.42, 0.32, 0.32]}, "adsorbate C (which had bonds to 1 Al and 3 H) to surface Rh": {"ang": [2.15, 2.15], "bond_index_ICOBI": [0.5, 0.5]}}, "height_of_its_lowest_Al_over_the_outermost_Rh_ang": 1.97, "its_most_changed_bonds_free_and_adsorbed_ang": {"Al–C": [[1.953, 2.298], [1.953, 2.289], [1.953, 1.951]], "C–H": [[1.095, 1.105], [1.095, 1.105], [1.095, 1.099], [1.095, 1.098]]}, "angles_free_and_adsorbed_deg": {"at its bonded Al": [[120.0, 120.0, 120.0], [100.5, 100.8, 105.1]]}, "largest_move_in_the_slab_but_for_H_ang": {"Rh": 0.21}, "shortest_distance_to_its_periodic_images_ang": 5.75}, "parts_of_the_energy_eV": {"straining_the_slab": 0.35, "straining_the_adsorbate": 3.35, "between_its_periodic_images_without_the_slab": -0.01, "joining_the_two_in_those_shapes": -6.31}, "rVV10's_term_within_the_whole_eV": -0.58, "bader_charges_e": {"net_on_the_adsorbate's_atoms": 0.81, "at_its_closest_bonds_before_and_after": {"adsorbate Al (which had bonds to 3 C)": [2.35, 2.29], "adsorbate C (which had bonds to 1 Al and 3 H)": [-0.75, -0.39], "surface Rh": [-0.06, -0.44]}}, "dipole_of_the_free_adsorbate_debye": 0.0, "work_function_clean_and_covered_eV": [5.23, 4.57], "d_band_centre_of_the_clean_site_from_the_fermi_level_eV": {"Rh": -1.91}, "other_relaxed_structures": [{"binding": "Its Al is bonded to 3 Rh of the surface; 2 of its C are each bonded to 1 Rh of the surface.", "closest_bonds": ["adsorbate Al (which had bonds to 3 C) to surface Rh, 2.46 Å", "adsorbate Al (which had bonds to 3 C) to surface Rh, 2.47 Å"], "energy_from_the_same_zero_eV": -2.59}], "structure": {"about": "In Å, from the slab's nearest atom, with z along the outward normal.", "cell_ang": [[10.714, 0.0, 0.0], [-5.357, 9.279, 0.0], [0.0, 0.0, 27.0]], "adsorbate": ["Al -1.39 0.98 1.79", "C -3.22 -0.37 2.07", "H -2.45 -0.64 2.82", "H -3.79 -1.31 2.00", "H -3.87 0.38 2.52", "C 0.42 -0.41 2.07", "H 0.97 -1.36 2.00", "H -0.36 -0.65 2.81", "H 1.09 0.33 2.52", "C -1.37 1.94 3.48", "H -0.49 2.57 3.54", "H -2.25 2.59 3.55", "H -1.38 1.28 4.36"], "nearest_atoms_of_the_slab": ["Rh 0.00 0.00 0.00", "Rh -2.79 0.01 0.00", "Rh 1.29 -2.31 -0.21", "Rh -4.08 -2.31 -0.22", "Rh -1.40 2.41 -0.21", "Rh -5.44 0.04 -0.22", "Rh 2.64 0.05 -0.22", "Rh -1.40 -2.31 -0.21", "Rh -4.09 2.37 -0.20", "Rh 1.28 2.37 -0.21", "Rh -6.75 -2.29 -0.22"]}}, "as_the_other_functionals_relaxed_it": {"rev-vdW-DF2": {"lattice_longer_by_percent": 0.6, "bond_from_its_Al_to_Rh_ang": 2.46}}, "orbital_levels_from_the_vacuum_eV": {"about": "An empty level within 1.2 eV of the vacuum is left out.", "r²SCAN+rVV10": {"free_adsorbate": {"highest_filled": -6.51}}}, "runs_below": "They are those on the slab with its adsorbate, and any that ran out of memory. The references' had like inputs, and are left out with their warnings. The first steps were stopped after six on purpose, which the DFT code can call a failure.", "run_times": ["relaxations with a learned potential, and not DFT (77 atoms): 32 s on one shared H100.", "search for poses with the learned potential PET-MAD-S 1.6.0 and D3 (77 atoms): 1,502 s on 16 vCPUs (AMD EPYC).", "r²SCAN+rVV10 first steps from several poses in the DFT code, 2 runs (77 atoms): 513 to 1,099 s each on 8 vCPUs (AMD EPYC).", "r²SCAN+rVV10 relaxation, 3 runs (77 atoms): 133 to 246 s each on 8 vCPUs (AMD EPYC).", "r²SCAN+rVV10 single point, 2 runs (77 atoms): 510 to 830 s each on 8 vCPUs (AMD EPYC).", "rev-vdW-DF2 relaxation (77 atoms): 256 s on 8 vCPUs (AMD EPYC).", "rev-vdW-DF2 single point (77 atoms): 159 s on 8 vCPUs (AMD EPYC).", "vdW-DF2 relaxation (77 atoms): 340 s on 8 vCPUs (AMD EPYC).", "vdW-DF2 single point (77 atoms): 147 s on 8 vCPUs (AMD EPYC).", "run in the DFT code that needed more memory: 50 s on 8 vCPUs (AMD EPYC)."]}